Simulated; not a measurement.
{"compound": "La(C13H28N3)3", "formula": "C39H84LaN9", "g_per_mol": 818.1, "ligands_with_charges_guessed_from_their_bond_lengths": {"C13H28N3": "CC(C)N=C([N-]C(C)C)N(C(C)C)C(C)C, bound by 2 N in the start"}, "crystal": "This packing is hypothetical. The start is the measured structure of Ce(C13H28N3)3 (at 100 K, Qiao et al., 2018, doi:10.1021/jacs.7b13339; COD 4131937), with its Ce replaced by La. A real crystal of the compound, if there is one, may pack or join in another way, which would probably make it less volatile. As it's used here, it's in P2_1/c and is made of molecules, with 4 C39H84LaN9 in a primitive cell.", "method": "Plane-wave PAW DFT in VASP 6.6.1, at 520 eV, without spin–orbit coupling. rev-vdW-DF2 relaxed the crystal, with its cell and in its starting symmetry unless a mode at Γ proved clearly unstable, and the free molecule. r²SCAN-D4, r²SCAN+rVV10 and, in all but the dearest crystals, PBE0-D4 are single points on those structures. The compound is taken to stay this crystal and to evaporate whole: melting, other crystal forms, the loss of a ligand and decomposition weren't calculated, so a value doesn't show that it can be sublimed. Each molecule is in a cube that keeps it over 9 Å from its images, with a dipole correction. The crystal's k-mesh is 2×1×1 for its energies, in a primitive cell of 13.3×18.7×19.6 Å, and repeats over at least 10.5 Å for its relaxation. PBE0's exact exchange is cut off at 7 Å in both phases. No larger or smaller molecule was tried in the vapour. Its vibrations weren't calculated, so it has no vapour pressure, and the crystal's stability is untested.", "known_errors": ["In a check against measurements, rev-vdW-DF2 met our marks for enthalpies and temperatures, but missed our mark for changes between like compounds. They're mostly halides, carbonyls, cyclopentadienyls and β-diketonates, with no amide or alkoxide. Some vibrations, single points and gases' shapes were redone after its first scores.", "On 69 measured crystals the enthalpy's mean error was 13% in rev-vdW-DF2, 13% in r²SCAN-D4, 19% in r²SCAN+rVV10 and 11% in PBE0-D4, with biases of +8%, +3%, +17% and +3%. Part of that is the measurements', as two of one compound differ by 13% on average, in the 39 that have several. In rev-vdW-DF2 the change between 92 like pairs was off by 14 kJ/mol (81% of its mean size), with the right sign in 40 of the 53 changes of 10 kJ/mol or more.", "On 29, the kelvins at which a measured pressure is reached were off by 8%, 12%, 8% and 12%, in that order of methods, and the pressures by a mean 1.0, 1.6, 1.0 and 1.7 powers of ten. For the 16 metal-organics, hypothetical packings included, log10 of the calculated pressure over the measured one averaged +1.2, +1.9, +0.1 and +2.4, and 9 M(acac)3's entropies of sublimation were 12 to 20% too high, which r²SCAN+rVV10's high enthalpies offset.", "Hypothetical packings were off by 24% in 25 enthalpies and 15% in 6 temperatures, in rev-vdW-DF2. The worst temperature, ZrBr4's, was off by -44%.", "A second DFT program, our DFT code, repeated 44 early crystals' static energies on the same structures. It differed by a mean 1.5% in r²SCAN+rVV10, but was always lower in rev-vdW-DF2: by 4 to 7% for compounds with carbon, and by up to 18% for halides.", "In small crystals, 680 eV (six tested) or finer grids (five) moved the static energies by 0.6% at most. Another 3 Å on the least vacuum and the mesh's least repeat (eleven) moved them by up to 0.3%, or 2% in SbI3. A larger cell for the vibrations moved six crystals' entropies by up to 1.6%, and their lowest optical modes by up to 7%, but in 39 whose first cell had forces of over 0.04 eV/Å it moved the entropy by up to 6%, and in 17 of those a low mode by 10 to 58%. ", "For a random 30 early molecules of over 35 atoms, a longer search of the gas's shapes, from another seed, gained at most 0.6 kJ/mol (0.3% of the static energy). "], "spin": {"net_unpaired_electrons": "0", "about": "No other spin of the crystal's own molecule was calculated."}, "sublimation": [{"change": "La(C13H28N3)3, crystal → La(C13H28N3)3, gas", "static_energy_kJ_per_mol": {"rev-vdW-DF2": 184.6, "r²SCAN-D4": 156.1, "r²SCAN+rVV10": 191.7, "PBE0-D4": 143.3, "range": "48.4 kJ/mol, 29% of their mean size"}, "enthalpy_at_298_K_kJ_per_mol_guessed_as_2RT_less": {"rev-vdW-DF2": 179.6, "r²SCAN-D4": 151.1, "r²SCAN+rVV10": 186.7, "PBE0-D4": 138.4, "range": "48.3 kJ/mol, 29% of their mean size"}}], "parts_of_the_first_static_energy_kJ_per_mol": {"parting_the_rigid_molecules_in_rev-vdW-DF2": 195.4, "their_relaxing_in_the_gas_in_rev-vdW-DF2": -10.8, "the_D4_term_of_r²SCAN-D4": 124.1, "the_D4_term_of_PBE0-D4": 187.6}, "in_rev-vdW-DF2": {"mean_bonds_Å": {"relaxed_crystal": {"La–N": 2.531}, "gas": {"La–N": 2.528}}, "crystal": {"density_g_per_cm3": 1.196, "short_contacts_between_molecules_Å": {"H···H": 2.08, "C···H": 2.78, "C···C": 3.46}, "space_group": "P2_1/c", "hall_symbol": "-P 2ybc", "cell_Å_and_degrees": [13.304, 19.58, 18.733, 90.0, 111.404, 90.0], "fractional_sites": "La 0.1559 0.3794 0.2944; N 0.3985 0.2412 0.4502; N 0.2872 0.5244 0.1730; N 0.8337 0.3864 0.3039; N 0.2762 0.2723 0.3232; N 0.2641 0.3311 0.4244; N 0.1855 0.4234 0.1775; N 0.2656 0.4827 0.2880; N 0.0034 0.4397 0.3166; N 0.9605 0.3396 0.2512; C 0.2620 0.1499 0.4340; C 0.4567 0.1194 0.4658; C 0.5861 0.2728 0.4601; C 0.5429 0.2638 0.5798; C 0.3124 0.5332 0.0459; C 0.4649 0.4928 0.1655; C 0.1823 0.6314 0.1221; C 0.3804 0.6408 0.2032; C 0.7375 0.4067 0.1637; C 0.6472 0.3402 0.2393; C 0.8429 0.3245 0.4226; C 0.7586 0.4418 0.3962; C 0.3855 0.2825 0.2429; C 0.2640 0.1815 0.2301; C 0.3281 0.3985 0.5440; C 0.1541 0.3331 0.5038; C 0.0018 0.4490 0.0885; C 0.1097 0.3525 0.0633; C 0.3378 0.5570 0.4000; C 0.4461 0.4577 0.3813; C 0.9751 0.5562 0.2666; C 0.0391 0.5351 0.4081; C 0.9984 0.2249 0.3055; C 0.8973 0.2417 0.1642; C 0.3787 0.1730 0.4754; C 0.4972 0.2798 0.4941; C 0.3418 0.4971 0.1234; C 0.2775 0.5981 0.1865; C 0.7282 0.3968 0.2420; C 0.8426 0.3942 0.3847; C 0.3371 0.2337 0.2860; C 0.2694 0.3340 0.5034; C 0.1152 0.4244 0.0968; C 0.3643 0.5138 0.3411; C 0.9687 0.5077 0.3291; C 0.9174 0.2703 0.2444; C 0.3118 0.2809 0.3992; C 0.2463 0.4772 0.2126; C 0.9315 0.3888 0.2897; H 0.2039 0.1877 0.4393; H 0.2486 0.1016 0.4594; H 0.2443 0.1412 0.3726; H 0.4444 0.1131 0.4047; H 0.4434 0.0695 0.4881; H 0.5414 0.1337 0.4968; H 0.6209 0.2210 0.4681; H 0.6523 0.3090 0.4885; H 0.5541 0.2841 0.3983; H 0.4830 0.2711 0.6070; H 0.6118 0.2978 0.6086; H 0.5730 0.2110 0.5906; H 0.2251 0.5314 0.0127; H 0.3539 0.5082 0.0117; H 0.3379 0.5870 0.0523; H 0.5033 0.5434 0.1778; H 0.5015 0.4646 0.1301; H 0.4841 0.4653 0.2202; H 0.1972 0.6365 0.0683; H 0.1679 0.6829 0.1398; H 0.1082 0.6011 0.1104; H 0.4493 0.6202 0.2514; H 0.3651 0.6931 0.2184; H 0.4045 0.6449 0.1530; H 0.7946 0.4479 0.1650; H 0.6577 0.4210 0.1218; H 0.7644 0.3600 0.1432; H 0.6748 0.2907 0.2253; H 0.5675 0.3516 0.1954; H 0.6364 0.3349 0.2944; H 0.7654 0.2976 0.3960; H 0.8578 0.3309 0.4842; H 0.9071 0.2917 0.4176; H 0.7605 0.4933 0.3729; H 0.7763 0.4472 0.4580; H 0.6757 0.4219 0.3702; H 0.3212 0.3121 0.1996; H 0.4314 0.2541 0.2139; H 0.4407 0.3193 0.2828; H 0.2311 0.1439 0.2595; H 0.3091 0.1535 0.2003; H 0.1953 0.2076 0.1864; H 0.4118 0.4005 0.5461; H 0.3303 0.4013 0.6034; H 0.2856 0.4442 0.5133; H 0.1069 0.3755 0.4684; H 0.1542 0.3388 0.5624; H 0.1129 0.2849 0.4799; H 0.0050 0.5011 0.1117; H 0.9662 0.4148 0.1199; H 0.9480 0.4496 0.0277; H 0.1906 0.3341 0.0694; H 0.0578 0.3514 0.0020; H 0.0756 0.3164 0.0938; H 0.2795 0.5977 0.3717; H 0.4108 0.5805 0.4417; H 0.3012 0.5246 0.4322; H 0.4108 0.4224 0.4117; H 0.5211 0.4793 0.4231; H 0.4672 0.4277 0.3388; H 0.9529 0.6086 0.2763; H 0.9205 0.5396 0.2092; H 0.0583 0.5568 0.2668; H 0.0393 0.5002 0.4544; H 0.0106 0.5856 0.4189; H 0.1231 0.5407 0.4112; H 0.9700 0.1718 0.3022; H 0.0771 0.2245 0.2980; H 0.0119 0.2445 0.3634; H 0.8400 0.2735 0.1189; H 0.8650 0.1893 0.1585; H 0.9737 0.2400 0.1535; H 0.3917 0.1756 0.5376; H 0.4726 0.3339 0.4873; H 0.3134 0.4438 0.1118; H 0.2565 0.5998 0.2382; H 0.6944 0.4454 0.2542; H 0.9226 0.4172 0.4151; H 0.4041 0.2062 0.3299; H 0.3130 0.2887 0.5356; H 0.1460 0.4599 0.0635; H 0.4025 0.5468 0.3105; H 0.8836 0.5065 0.3252; H 0.8403 0.2702 0.2544"}, "gas": {"La(C13H28N3)3": {"search": "The learned potential OrbMol-v2 relaxed 40 shaken starts, with any groups turned, and no other isomer tried. DFT relaxed the shape that it has in the crystal's start, and the potential's lowest. They ended within 0.3 kJ/mol.", "ligand_atoms_at_bonding_distance": "La has 6 N", "dipole_D": 0.72, "structure_Å": "La -0.088 0.051 -0.028; N -0.333 -4.086 -1.505; N 3.386 2.386 -1.321; N -2.915 1.491 3.004; N -0.590 -1.693 -1.818; N -0.055 -2.450 0.255; N 1.029 1.867 -1.372; N 2.374 0.598 -0.048; N -0.706 0.831 2.285; N -2.313 1.051 0.695; C -2.817 -4.002 -1.488; C -1.641 -5.172 -3.386; C 1.828 -4.729 -2.582; C 0.752 -6.292 -0.917; C 3.945 4.011 -3.196; C 4.570 1.564 -3.365; C 3.910 4.379 0.097; C 5.767 2.773 -0.517; C -2.732 3.849 2.238; C -5.000 2.933 2.859; C -4.257 -0.470 3.772; C -3.276 1.115 5.476; C 0.809 -0.988 -3.703; C -1.688 -1.140 -3.941; C 1.066 -3.542 2.155; C -1.385 -2.994 2.234; C -0.231 3.856 -0.708; C -0.185 3.095 -3.111; C 3.931 -0.365 1.587; C 3.479 -1.516 -0.608; C 1.009 2.378 3.087; C 0.614 0.190 4.259; C -3.844 -0.594 -0.263; C -4.052 1.838 -0.853; C -1.569 -4.781 -1.901; C 0.931 -4.831 -1.336; C 3.583 2.584 -2.768; C 4.263 2.925 -0.266; C -3.486 2.845 3.110; C -3.107 0.503 4.084; C -0.453 -1.749 -3.268; C -0.220 -3.422 1.327; C 0.614 3.196 -1.809; C 3.612 -0.161 0.103; C -0.048 1.334 3.483; C -3.688 0.843 0.253; C -0.340 -2.745 -1.028; C 2.268 1.621 -0.915; C -1.983 1.139 1.991; H -2.811 -3.782 -0.410; H -3.711 -4.604 -1.711; H -2.900 -3.048 -2.026; H -1.737 -4.287 -4.033; H -2.520 -5.815 -3.558; H -0.750 -5.733 -3.702; H 1.382 -5.247 -3.445; H 2.814 -5.181 -2.384; H 1.984 -3.676 -2.859; H 0.141 -6.390 -0.007; H 1.741 -6.727 -0.706; H 0.291 -6.899 -1.712; H 3.217 4.747 -2.827; H 3.954 4.065 -4.296; H 4.945 4.310 -2.848; H 5.606 1.754 -3.046; H 4.543 1.611 -4.466; H 4.295 0.543 -3.060; H 4.188 5.084 -0.700; H 4.444 4.678 1.014; H 2.830 4.476 0.284; H 6.046 1.729 -0.720; H 6.317 3.102 0.379; H 6.114 3.392 -1.357; H -1.657 3.850 2.471; H -3.126 4.859 2.424; H -2.844 3.627 1.168; H -5.248 2.744 1.803; H -5.361 3.943 3.116; H -5.555 2.212 3.476; H -5.231 0.043 3.765; H -4.299 -1.272 4.527; H -4.109 -0.937 2.787; H -2.445 1.789 5.734; H -3.296 0.306 6.222; H -4.221 1.673 5.573; H 0.771 0.058 -3.353; H 0.912 -0.986 -4.802; H 1.711 -1.452 -3.275; H -2.606 -1.684 -3.673; H -1.587 -1.154 -5.038; H -1.814 -0.090 -3.624; H 1.922 -3.847 1.534; H 0.947 -4.279 2.965; H 1.310 -2.570 2.614; H -1.197 -1.983 2.637; H -1.509 -3.689 3.082; H -2.331 -2.965 1.671; H 0.359 3.968 0.216; H -1.111 3.233 -0.474; H -0.585 4.854 -1.017; H 0.413 2.633 -3.913; H -0.516 4.088 -3.454; H -1.082 2.470 -2.959; H 4.029 0.599 2.112; H 4.869 -0.928 1.717; H 3.122 -0.933 2.074; H 2.612 -2.073 -0.212; H 4.383 -2.132 -0.469; H 3.325 -1.370 -1.689; H 1.549 2.755 3.971; H 0.540 3.235 2.577; H 1.740 1.930 2.392; H -0.118 -0.578 4.554; H 1.109 0.564 5.170; H 1.380 -0.297 3.632; H -4.869 -0.783 -0.624; H -3.146 -0.784 -1.098; H -3.619 -1.322 0.532; H -3.979 2.879 -0.504; H -5.079 1.667 -1.214; H -3.366 1.722 -1.710; H -1.594 -5.727 -1.325; H 1.469 -4.320 -0.520; H 2.601 2.352 -3.210; H 4.020 2.322 0.623; H -3.323 3.168 4.156; H -2.183 -0.099 4.102; H -0.347 -2.799 -3.595; H -0.464 -4.416 0.903; H 1.495 3.841 -1.981; H 4.453 0.377 -0.370; H -0.789 1.829 4.142; H -4.381 0.978 1.103"}}}, "run_times": ["r²SCAN single point on a molecule, to choose its spin, in VASP (133 atoms): 198 s on 32 vCPUs (AMD EPYC).", "rev-vdW-DF2 relaxation of a crystal and its cell in VASP, 2 runs (532 atoms): 7,254 to 11,222 s each on 32 vCPUs (AMD EPYC).", "single points on a crystal, up to r²SCAN+rVV10, in VASP (532 atoms): 6,361 s on 32 vCPUs (AMD EPYC).", "single points on a crystal, up to PBE0, in VASP (532 atoms): 21,701 s on 32 vCPUs (AMD EPYC).", "rev-vdW-DF2 single point on a molecule in its crystal's shape, in VASP (133 atoms): 403 s on 32 vCPUs (AMD EPYC).", "a search of a molecule's shapes, with the learned potential OrbMol-v2 (133 atoms): 968 s on 8 vCPUs (AMD EPYC).", "rev-vdW-DF2 relaxation of a molecule in VASP, 2 runs (133 atoms): 6,331 to 6,764 s each on 32 vCPUs (AMD EPYC, Intel Xeon).", "single points on a molecule, up to r²SCAN+rVV10, in VASP (133 atoms): 1,614 s on 32 vCPUs (Intel Xeon).", "single points on a molecule, up to PBE0, in VASP (133 atoms): 3,863 s on 32 vCPUs (AMD EPYC)."]}